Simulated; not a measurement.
{"formula": "Ru2MnGa", "space_group": "Fm-3m", "property": "relaxed structure and ground state", "method": {"name": "r²SCAN0", "program": "dft", "in_general": "The crystal is relaxed with density functional theory in a plane-wave PAW code, using r²SCAN0, a hybrid of r²SCAN with a quarter of exact exchange, with spin. DFT starts from a learned potential's guess (PET-MAD or PET-OMat) where that lies near the starting structure, and from the starting structure too where the guess goes far. A few collinear magnetic orders are tried wherever a moment survives, and the relaxation keeps the starting symmetry unless such an order lowers it. All this is at 0 K, for perfectly ordered crystals, without zero-point energy, spin–orbit coupling, a Hubbard U or long-range dispersion forces. Here r²SCAN relaxes each crystal first and searches its magnetic orders. r²SCAN0 then relaxes it again on a coarser k-mesh, and its energy is corrected to the usual mesh by the change that r²SCAN shows between the two. In HSE06, where we tested it, that leaves an error of about 2 meV per atom in an insulator, and up to 20 in a metal. Where both functionals give a crystal no moments and a gap of over 0.15 eV, and r²SCAN shows that the coarser mesh displaces its structure, that is corrected in the same way.", "caveats": ["In a magnetic alloy or element, r²SCAN0 has several states of the d orbitals, and one of lower symmetry may lie below this one. In our tests in HSE06 one did in four of eight such metals, by 0.04 to 0.21 eV per atom. Opposed spins can themselves lower the symmetry and reach such a state, so the difference between the two orders may be off by as much."]}, "notes": ["In a magnetic alloy or element, r²SCAN0 has several states of the d orbitals, and one of lower symmetry may lie below this one. In our tests in HSE06 one did in four of eight such metals, by 0.04 to 0.21 eV per atom. Opposed spins can themselves lower the symmetry and reach such a state, so the difference between the two orders may be off by as much.", "r²SCAN0 began from r²SCAN's result, and ran on a coarser k-mesh. Its energy is corrected to the usual mesh by the change that r²SCAN shows between the two, which in a metal leaves it uncertain by 5 to 20 meV per atom."], "values": {"volume_Å3_per_atom": 13.34, "density_g_per_cm3": 10.17, "formation_energy_eV_per_atom": -0.347, "band_gap_eV": 0.0, "magnetic_order": "antiferromagnetic", "net_spin_moment_μB_per_formula_unit": 0.0, "largest_atomic_spin_moment_μB": 3.82}, "structure": {"cell": {"a": 5.977}, "sites": [["Ru", "8c", 0.25, 0.25, 0.25], ["Mn", "4a", 0, 0, 0], ["Ga", "4b", 0.5, 0.5, 0.5]], "relaxed_in": "r²SCAN0", "starting_structure": "a calculated one from the Materials Cloud three-dimensional crystals database, as copied in the data set Massive Atomic Diversity", "before_relaxation": {"space_group": "Fm-3m", "cell": {"a": 5.913}, "sites": [["Ru", "8c", 0.25, 0.25, 0.25], ["Mn", "4a", 0, 0, 0], ["Ga", "4b", 0.5, 0.5, 0.5]]}}, "notes_on_the_results": {"notes": ["Relaxed Ru₂MnGa: space group Fm-3m, 4 atoms in the primitive cell, 13.34 Å³ per atom, 10.17 g/cm³", "Neighbours: Ru has 4 Mn at 2.59 Å, 4 Ga at 2.59 Å and 6 Ru at 2.99 Å. Mn has 8 Ru at 2.59 Å and 6 Ga at 2.99 Å. Ga has 8 Ru at 2.59 Å and 6 Mn at 2.99 Å.", "Formation energy: −0.347 eV per atom, from hcp Ru (space group P6_3/mmc), antiferromagnetic δ-Mn (space group Im-3m, not its usual form) and α-Ga (space group Cmce).", "Magnetism: undecided, since r²SCAN0 can't rank its best parallel and opposed orders. The results here are for the one that is antiferromagnetic, with no net moment. Spins are opposed in half of the Mn–Mn pairs at 4.23 Å and in all at 5.98 Å. The spins form alternating (111) layers, 3.5 Å apart. The moments within atomic spheres, whose radii are about 0.4 of each atom's shortest bond and so grow with it, are Ru ±0.23, Mn ±3.82 μB. r²SCAN searched the magnetic orders from six collinear starts, and its best whose large Mn spins aren't parallel was then relaxed in r²SCAN0 too. In r²SCAN0 that lies 11.6 meV per Mn below the state whose large Mn spins are parallel, give or take 80 on these k-meshes, which is too little to rank them. The order that can't be ranked against this one has a net moment. In r²SCAN itself, the best order with opposed spins lies 47 meV per Mn below parallel spins.", "This state strains the crystal by up to 0.3%, which is averaged out in the structure above.", "r²SCAN had relaxed the crystal to 13.22 Å³ per atom.", "Band gap (r²SCAN0): none, so it is a metal."]}, "run_times": {"this_calculation": ["r²SCAN single point, 2 runs (4 atoms, spin-polarised): 6 s (6×6×6 k-mesh) and 13 s (9×9×9 k-mesh, light settings) on 4 vCPUs.", "r²SCAN relaxation (4 atoms, 9×9×9 k-mesh, spin-polarised, 3 steps): 9 s on 4 vCPUs (AMD EPYC).", "r²SCAN relaxation, 2 runs (spin-polarised): 10 s (4 atoms, 16×16×16 k-mesh, 4 steps) and 10 s (8 atoms, 392 k-points, 5 steps) on 16 vCPUs (AMD EPYC).", "r²SCAN single point, 12 runs: from 6 s (8 atoms, 256 k-points, spin-polarised) to 40 s (16 atoms, 216 k-points, spin-polarised, light settings) on 4 vCPUs, summing to 3.1 min.", "r²SCAN0 single point, 4 runs (spin-polarised): from 73 s (4 atoms, 8×8×8 k-mesh) to 11 min (8 atoms, 256 k-points) on 16 vCPUs, summing to 21 min.", "r²SCAN0 relaxation, 2 runs (spin-polarised, 4 steps): 2.5 min (4 atoms, 8×8×8 k-mesh) and 23 min (8 atoms, 256 k-points) on 16 vCPUs.", "Together these used 13 vCPU-hours."]}}